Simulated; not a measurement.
{"material": "amorphous Sc₀.₆Ti₀.₄O₁.₇ on Si", "family": "amorphous insulators on silicon, germanium and other cubic channels", "design": {"channel": "Si", "host": "Sc", "guest": "Ti", "share": 0.4, "nitrogen": 0}, "what": "one cell of amorphous Sc₀.₆Ti₀.₄O₁.₇", "formula": "Sc24Ti16O68", "method": "Quenched from the melt with the learned potential PET-MAD, which also gave the vibrations, and relaxed with its cell in r²SCAN (our DFT code). The gap with vibrations is from one snapshot, so its difference from the gap at rest is noisy. A gap is at Γ. It passes over one filled level for every 20 anions, and up to as many empty ones that are spread over fewer than ten atoms. The optical permittivity is from r²SCAN in VASP.", "check_against_measurements": {"summary": "This method failed its check, against internal photoemission from one group on 12 channels and photoemission from seven groups on silicon. Between channels, a change in the insulator's conduction edge over the channel's valence edge was 0.68 eV off (root mean square), where 0.5 was allowed and predicting no change gives 0.70. A change of insulator was 0.69 eV off for electrons, against 0.64, and 0.87 for holes, against 0.92. Without silica, both were about twice as far off as predicting no change. Against internal photoemission, the conduction edges of insulators other than silica lay 0.5 eV too low on silicon, on average, and 0.5 eV too high on germanium. Barriers for holes were 0.7 eV too high on average, and Al₂O₃'s and HfO₂'s on silicon 0.9 to 2.3 eV too high. Nine of the alloy channels weren't compared, SiGe among them. The channel's gap, which the barrier for electrons subtracts, is unchecked, as are the density, the permittivity and the bonds.", "properties": {}}, "caveats": ["By our own rule, a cell is partly crystallised if its cations' strongest Bragg peak is over half a perfect crystal's. Glassy ones have 0.15 to 0.4 of it, and some lie between.", "The hybrid's gaps of these glasses can miss those of real films by about 2 eV either way. Silica's is 9.9 eV against a measured 8.9 (Afanas'ev and Stesmans, 2000)."], "quench_ps": 14.4, "partly_crystallised": false, "density_g_cm3": 3.449, "optical_permittivity_zz": 4.27, "gap_ev": {"r2scan": 3.737, "hse06": 4.985, "dielectric_dependent_pbe0": 5.6, "dielectric_dependent_pbe0_with_vibrations": 5.269}, "cations": {"Sc": {"anions_around": 5.958, "median_bond_angstrom": 2.12}, "Ti": {"anions_around": 5.062, "median_bond_angstrom": 1.907}}, "largest_force_left_ev_angstrom": 0.042, "structure_from_learned_potential": {"lattice_angstrom": [[11.221, 0.0, 0.0], [0.0, 11.221, 0.0], [0.0, 0.0, 11.221]], "sites_fractional": [["O", 0.1659, 0.4732, 0.597], ["Sc", 0.6497, 0.6123, 0.8622], ["O", 0.7347, 0.5689, 0.4845], ["O", 0.0964, 0.9716, 0.0252], ["Sc", 0.4684, 0.0172, 0.7003], ["Sc", 0.2505, 0.4983, 0.7656], ["O", 0.6584, 0.9963, 0.7241], ["O", 0.7717, 0.8007, 0.6255], ["Sc", 0.2693, 0.2526, 0.2281], ["O", 0.0776, 0.5875, 0.816], ["O", 0.4558, 0.2227, 0.278], ["Ti", 0.4239, 0.7216, 0.7567], ["Sc", 0.6707, 0.9275, 0.5355], ["O", 0.0959, 0.2098, 0.0953], ["O", 0.5109, 0.3285, 0.8754], ["O", 0.2747, 0.8251, 0.0474], ["Sc", 0.4894, 0.3984, 0.333], ["Sc", 0.9344, 0.4762, 0.8531], ["O", 0.4016, 0.1246, 0.8401], ["O", 0.7331, 0.921, 0.9672], ["O", 0.2786, 0.2572, 0.5434], ["O", 0.3635, 0.88, 0.7861], ["O", 0.1739, 0.6131, 0.411], ["O", 0.4053, 0.0197, 0.0438], ["O", 0.9023, 0.4454, 0.3235], ["Sc", 0.0053, 0.0264, 0.8511], ["Ti", 0.9302, 0.8692, 0.5965], ["O", 0.8299, 0.9323, 0.2194], ["O", 0.8168, 0.2563, 0.4819], ["O", 0.5991, 0.7744, 0.8168], ["O", 0.5224, 0.1785, 0.6338], ["O", 0.0015, 0.7385, 0.9942], ["O", 0.2675, 0.4531, 0.9367], ["Sc", 0.4535, 0.7884, 0.4458], ["Ti", 0.7265, 0.8814, 0.8117], ["Ti", 0.9315, 0.9466, 0.3435], ["O", 0.6276, 0.822, 0.3956], ["O", 0.2415, 0.074, 0.2231], ["O", 0.5365, 0.7519, 0.151], ["O", 0.7367, 0.2557, 0.6895], ["Ti", 0.098, 0.0593, 0.169], ["O", 0.1207, 0.3005, 0.3233], ["Sc", 0.4029, 0.8775, 0.1669], ["Ti", 0.1873, 0.3627, 0.4722], ["O", 0.616, 0.5336, 0.0202], ["O", 0.0704, 0.888, 0.233], ["O", 0.8401, 0.6392, 0.833], ["O", 0.349, 0.2686, 0.0548], ["Ti", 0.5849, 0.5886, 0.1635], ["Sc", 0.1928, 0.2834, 0.9392], ["O", 0.4947, 0.9189, 0.5615], ["Ti", 0.5303, 0.0799, 0.3135], ["Sc", 0.3973, 0.2854, 0.7001], ["Sc", 0.1451, 0.6452, 0.5805], ["O", 0.738, 0.6554, 0.2264], ["O", 0.628, 0.158, 0.9896], ["Sc", 0.8131, 0.6109, 0.6396], ["Ti", 0.7716, 0.5285, 0.333], ["O", 0.811, 0.3617, 0.9394], ["Sc", 0.4326, 0.4547, 0.983], ["O", 0.6117, 0.0065, 0.1915], ["O", 0.9008, 0.8855, 0.7867], ["Ti", 0.9016, 0.2849, 0.6278], ["Ti", 0.0064, 0.7334, 0.8333], ["O", 0.4323, 0.5104, 0.1639], ["O", 0.8562, 0.2315, 0.1719], ["O", 0.308, 0.4039, 0.3432], ["Ti", 0.4603, 0.1612, 0.9831], ["Sc", 0.5418, 0.5299, 0.5696], ["O", 0.2264, 0.307, 0.7626], ["O", 0.1632, 0.1061, 0.8527], ["Sc", 0.7525, 0.0549, 0.0792], ["O", 0.9984, 0.0891, 0.3125], ["O", 0.5765, 0.3615, 0.4871], ["O", 0.3355, 0.7657, 0.3028], ["Sc", 0.2666, 0.9661, 0.9263], ["Sc", 0.3044, 0.5839, 0.288], ["Ti", 0.2136, 0.9009, 0.6666], ["Sc", 0.1589, 0.7819, 0.3557], ["Sc", 0.944, 0.2709, 0.3421], ["Sc", 0.68, 0.2744, 0.8597], ["O", 0.9847, 0.7122, 0.6419], ["O", 0.4667, 0.579, 0.3971], ["O", 0.4083, 0.4536, 0.6661], ["O", 0.1577, 0.6744, 0.1914], ["Sc", 0.6812, 0.8291, 0.232], ["O", 0.062, 0.9755, 0.6372], ["O", 0.4832, 0.6953, 0.6086], ["Ti", 0.6538, 0.2315, 0.5436], ["O", 0.6355, 0.0969, 0.441], ["O", 0.1301, 0.8556, 0.8183], ["O", 0.0354, 0.3675, 0.9503], ["O", 0.8479, 0.9752, 0.4887], ["Sc", 0.1471, 0.1698, 0.6619], ["O", 0.8899, 0.1198, 0.9644], ["O", 0.6628, 0.5353, 0.7082], ["O", 0.2298, 0.8154, 0.529], ["O", 0.645, 0.4523, 0.258], ["Ti", 0.9261, 0.2635, 0.0315], ["O", 0.9965, 0.8213, 0.4414], ["O", 0.9048, 0.4422, 0.6797], ["Ti", 0.1179, 0.7933, 0.0936], ["O", 0.2706, 0.6749, 0.7126], ["O", 0.4525, 0.5999, 0.8615], ["O", 0.9698, 0.1799, 0.7321], ["O", 0.2838, 0.0419, 0.6425], ["O", 0.0439, 0.2739, 0.5334], ["O", 0.4286, 0.9635, 0.3316]]}, "structure_after_r2scan": {"lattice_angstrom": [[11.205, 0.097, 0.026], [0.097, 11.266, -0.052], [0.026, -0.052, 11.185]], "sites_fractional": [["O", 0.1664, 0.4768, 0.5912], ["Sc", 0.6469, 0.6175, 0.8646], ["O", 0.7225, 0.5744, 0.489], ["O", 0.1009, 0.9745, 0.0224], ["Sc", 0.4686, 0.0169, 0.7004], ["Sc", 0.2423, 0.501, 0.7647], ["O", 0.6588, 0.9938, 0.718], ["O", 0.7715, 0.7996, 0.6254], ["Sc", 0.2689, 0.25, 0.2276], ["O", 0.073, 0.5881, 0.8162], ["O", 0.4571, 0.2183, 0.2741], ["Ti", 0.4208, 0.7218, 0.7577], ["Sc", 0.6685, 0.9229, 0.53], ["O", 0.1015, 0.2131, 0.095], ["O", 0.5065, 0.3265, 0.8763], ["O", 0.2808, 0.8295, 0.0443], ["Sc", 0.4898, 0.3935, 0.334], ["Sc", 0.9309, 0.4815, 0.8586], ["O", 0.3969, 0.1231, 0.8432], ["O", 0.7374, 0.9093, 0.957], ["O", 0.2802, 0.255, 0.5466], ["O", 0.363, 0.8809, 0.7842], ["O", 0.1759, 0.6193, 0.4026], ["O", 0.4045, 0.0227, 0.0462], ["O", 0.9088, 0.4543, 0.3586], ["Sc", 0.0022, 0.0291, 0.8594], ["Ti", 0.9337, 0.8702, 0.5923], ["O", 0.8278, 0.9246, 0.2162], ["O", 0.8162, 0.2497, 0.488], ["O", 0.5955, 0.7769, 0.8086], ["O", 0.5206, 0.1775, 0.6378], ["O", 0.0024, 0.748, 0.9899], ["O", 0.2668, 0.456, 0.9351], ["Sc", 0.4461, 0.7882, 0.4491], ["Ti", 0.7275, 0.874, 0.7968], ["Ti", 0.9313, 0.9457, 0.3376], ["O", 0.6216, 0.8164, 0.3936], ["O", 0.2361, 0.075, 0.2276], ["O", 0.5461, 0.7421, 0.1444], ["O", 0.7328, 0.2563, 0.6935], ["Ti", 0.0955, 0.0636, 0.1666], ["O", 0.1219, 0.2933, 0.3289], ["Sc", 0.4133, 0.8741, 0.1628], ["Ti", 0.189, 0.3588, 0.4737], ["O", 0.6226, 0.5234, 0.0165], ["O", 0.0721, 0.8909, 0.2281], ["O", 0.8361, 0.6467, 0.8322], ["O", 0.3474, 0.2712, 0.0553], ["Ti", 0.5933, 0.5787, 0.1615], ["Sc", 0.1921, 0.2882, 0.9413], ["O", 0.4925, 0.9203, 0.5596], ["Ti", 0.5279, 0.074, 0.3111], ["Sc", 0.3976, 0.2882, 0.7064], ["Sc", 0.1478, 0.6482, 0.5716], ["O", 0.7449, 0.6462, 0.2289], ["O", 0.6276, 0.1542, 0.9878], ["Sc", 0.8118, 0.6095, 0.6413], ["Ti", 0.7712, 0.526, 0.3427], ["O", 0.8121, 0.36, 0.9383], ["Sc", 0.4315, 0.4583, 0.9816], ["O", 0.6053, 0.9916, 0.1872], ["O", 0.9043, 0.8899, 0.7786], ["Ti", 0.8981, 0.2838, 0.6343], ["Ti", 0.0074, 0.7385, 0.8293], ["O", 0.4394, 0.5067, 0.1637], ["O", 0.8711, 0.2774, 0.1826], ["O", 0.3066, 0.4013, 0.3402], ["Ti", 0.4585, 0.1618, 0.9852], ["Sc", 0.5397, 0.5289, 0.5721], ["O", 0.2225, 0.3097, 0.7635], ["O", 0.1588, 0.1091, 0.8521], ["Sc", 0.7457, 0.0361, 0.0684], ["O", 0.9853, 0.0916, 0.3033], ["O", 0.5761, 0.3577, 0.4898], ["O", 0.3437, 0.7626, 0.2965], ["Sc", 0.2695, 0.9713, 0.9244], ["Sc", 0.3081, 0.5818, 0.2854], ["Ti", 0.2144, 0.9016, 0.6626], ["Sc", 0.1658, 0.7871, 0.3481], ["Sc", 0.9462, 0.2768, 0.3523], ["Sc", 0.6779, 0.2766, 0.8638], ["O", 0.9863, 0.7125, 0.6374], ["O", 0.461, 0.5707, 0.4011], ["O", 0.4069, 0.4554, 0.6724], ["O", 0.1636, 0.6786, 0.1838], ["Sc", 0.6847, 0.8176, 0.2332], ["O", 0.0635, 0.9737, 0.6284], ["O", 0.4802, 0.6951, 0.6086], ["Ti", 0.6521, 0.227, 0.5457], ["O", 0.6318, 0.0931, 0.4402], ["O", 0.1305, 0.8581, 0.8146], ["O", 0.0348, 0.3746, 0.9558], ["O", 0.8452, 0.9692, 0.4836], ["Sc", 0.1463, 0.1709, 0.6666], ["O", 0.8919, 0.117, 0.9866], ["O", 0.6614, 0.5366, 0.712], ["O", 0.2416, 0.8158, 0.5228], ["O", 0.6484, 0.4476, 0.2635], ["Ti", 0.9271, 0.2721, 0.0372], ["O", 0.0045, 0.8251, 0.4374], ["O", 0.9009, 0.4415, 0.6859], ["Ti", 0.1229, 0.7972, 0.0881], ["O", 0.2673, 0.6756, 0.7117], ["O", 0.4534, 0.606, 0.8682], ["O", 0.9657, 0.1773, 0.7375], ["O", 0.2826, 0.0421, 0.645], ["O", 0.0432, 0.276, 0.5411], ["O", 0.4219, 0.9645, 0.3292]]}, "run_times": ["r²SCAN and HSE06 on the channel's crystal in our DFT code (8 atoms): 26 s on 16 vCPUs (Intel Xeon).", "melt, quench and vibrations of the glass with PET-MAD, 6 runs (108 atoms): 1,281 to 2,616 s each on 4 vCPUs (AMD EPYC, Intel Xeon).", "r²SCAN relaxation of the glass in our DFT code, 6 runs (108 atoms): 129 to 663 s each on 16 vCPUs (AMD EPYC, Intel Xeon).", "levels of the glass in our DFT code, once with HSE06 and twice with dielectric-dependent PBE0, 6 runs (108 atoms): 391 to 522 s each on 16 vCPUs (AMD EPYC, Intel Xeon).", "melt and quench of the insulator on the channel with PET-MAD, 10 runs (220 atoms): 527 to 1,508 s each on 16 vCPUs (AMD EPYC, Intel Xeon).", "r²SCAN relaxation of the stack in our DFT code, 10 runs (220 atoms): 136 to 450 s each on 16 vCPUs (AMD EPYC, Intel Xeon)."]}